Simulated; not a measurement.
{"material": "amorphous Si₀.₆Be₀.₄O₁.₆ on 4H-SiC", "family": "amorphous insulators on GaN and silicon carbide", "design": {"channel": "4H-SiC", "host": "Si", "guest": "Be", "share": 0.4, "nitrogen": 0}, "what": "one cell of amorphous Si₀.₆Be₀.₄O₁.₆", "formula": "Be19O77Si29", "method": "Quenched from the melt with the learned potential PET-MAD, which also gave the vibrations, and relaxed with its cell in r²SCAN (our DFT code). The gap with vibrations is from one snapshot, so its difference from the gap at rest is noisy. A gap is at Γ. It passes over one filled level for every 20 anions, and up to as many empty ones that are spread over fewer than ten atoms. The optical permittivity is from r²SCAN in VASP.", "check_against_measurements": {"summary": "Barriers for holes were compared with 18 photoemission values from three groups, mostly of simple oxides on GaN. A change of insulator within one group's values was 0.63 eV off, against 1.03 eV for predicting no change, but among the metal oxides alone it was hardly better than predicting no change. Barriers for electrons failed the same check (1.6 eV off, no better than no change), and oxynitrides, the interface's own dipole and the other properties are unchecked.", "properties": {"barrier for holes": {"bar": "missed, with an error in a change of 0.63 eV, where 0.5 was allowed and predicting no change gives 1.03", "least_change_taken_as_resolved": "0.65 eV"}}, "failed": {"barrier for electrons": "an error in a change of 1.63 eV, against a bar of 0.50 and 1.60 for predicting no change"}}, "known_limit": "Against 12 measured cases on GaN and SiC, ten of this method's conduction edges were within about 0.8 eV, as often high as low. MgO's was about 3 eV too low, and that of an oxide of Al and Ti 1.5 eV too high. So a change in the barrier for electrons between insulators was no better than predicting none.", "caveats": ["By our own rule, a cell is partly crystallised if its cations' strongest Bragg peak is over half a perfect crystal's. Glassy ones have 0.15 to 0.4 of it, and some lie between.", "The hybrid's gaps of these glasses can miss those of real films by about 2 eV either way. Silica's is 9.9 eV against a measured 8.9 (Afanas'ev and Stesmans, 2000), and MgO's barriers on GaN are 2.3 eV for holes and 0.1 for electrons, against a measured 1.2 and 2.8 (Supardan and colleagues, 2019)."], "quench_ps": 13.8, "partly_crystallised": false, "density_g_cm3": 2.239, "optical_permittivity_zz": 2.229, "gap_ev": {"r2scan": 5.717, "hse06": 6.813, "dielectric_dependent_pbe0": 9.633, "dielectric_dependent_pbe0_with_vibrations": 9.471}, "cations": {"Be": {"anions_around": 3.526, "median_bond_angstrom": 1.614}, "Si": {"anions_around": 4.0, "median_bond_angstrom": 1.621}}, "largest_force_left_ev_angstrom": 0.033, "structure_from_learned_potential": {"lattice_angstrom": [[11.859, 0.0, 0.0], [0.0, 11.859, 0.0], [0.0, 0.0, 11.859]], "sites_fractional": [["O", 0.3628, 0.7946, 0.2614], ["O", 0.01, 0.9212, 0.0366], ["O", 0.4334, 0.5783, 0.2653], ["O", 0.6808, 0.2036, 0.8283], ["Be", 0.7791, 0.7639, 0.5514], ["O", 0.3279, 0.113, 0.8633], ["Si", 0.3884, 0.3544, 0.7318], ["O", 0.0757, 0.4639, 0.4864], ["Be", 0.196, 0.7828, 0.6491], ["O", 0.478, 0.8545, 0.5859], ["O", 0.6397, 0.5434, 0.3366], ["O", 0.6228, 0.979, 0.1434], ["Si", 0.3949, 0.6973, 0.7955], ["O", 0.095, 0.8433, 0.726], ["Be", 0.1661, 0.9181, 0.4637], ["O", 0.5252, 0.0918, 0.735], ["Be", 0.6282, 0.4798, 0.0294], ["Be", 0.0874, 0.632, 0.899], ["Be", 0.9774, 0.8772, 0.7715], ["Be", 0.2769, 0.0619, 0.4023], ["Si", 0.368, 0.9299, 0.5609], ["O", 0.867, 0.0497, 0.1841], ["Si", 0.8921, 0.4723, 0.1825], ["Si", 0.9935, 0.2513, 0.2588], ["O", 0.3483, 0.0037, 0.1741], ["Be", 0.7625, 0.8755, 0.7066], ["Si", 0.8346, 0.0771, 0.3105], ["O", 0.6992, 0.1006, 0.3174], ["Be", 0.9969, 0.5344, 0.3983], ["O", 0.7663, 0.5002, 0.1407], ["O", 0.3652, 0.3677, 0.2368], ["Si", 0.3743, 0.1359, 0.1968], ["O", 0.8653, 0.8021, 0.7816], ["O", 0.507, 0.1549, 0.2157], ["O", 0.3058, 0.1691, 0.3142], ["O", 0.1462, 0.1023, 0.7297], ["Si", 0.0181, 0.7208, 0.539], ["Be", 0.1804, 0.8225, 0.8225], ["O", 0.3386, 0.0, 0.6777], ["O", 0.4762, 0.6632, 0.692], ["O", 0.1334, 0.7514, 0.9365], ["O", 0.252, 0.8531, 0.5459], ["Si", 0.8833, 0.6664, 0.7566], ["Si", 0.6329, 0.1077, 0.1956], ["O", 0.0408, 0.6531, 0.4237], ["O", 0.8308, 0.8859, 0.5861], ["O", 0.1992, 0.854, 0.1262], ["O", 0.0895, 0.3011, 0.3415], ["O", 0.9676, 0.9877, 0.835], ["O", 0.0301, 0.8585, 0.5011], ["O", 0.3303, 0.2093, 0.0867], ["Be", 0.155, 0.5868, 0.4995], ["Si", 0.0821, 0.4356, 0.0399], ["O", 0.9171, 0.511, 0.3077], ["O", 0.171, 0.0549, 0.4993], ["O", 0.563, 0.4596, 0.1388], ["O", 0.976, 0.0582, 0.5901], ["O", 0.131, 0.6752, 0.6019], ["O", 0.7943, 0.9679, 0.992], ["Si", 0.3939, 0.1084, 0.7346], ["O", 0.9858, 0.5193, 0.0885], ["Si", 0.1312, 0.8669, 0.0119], ["Si", 0.647, 0.6755, 0.3839], ["Si", 0.4622, 0.7077, 0.2278], ["O", 0.9035, 0.6823, 0.6098], ["Si", 0.1254, 0.3384, 0.4664], ["O", 0.3469, 0.4429, 0.639], ["O", 0.6777, 0.7705, 0.6441], ["Be", 0.8187, 0.1249, 0.0925], ["O", 0.5221, 0.3624, 0.7592], ["O", 0.266, 0.3473, 0.4522], ["O", 0.8759, 0.9809, 0.3971], ["O", 0.4642, 0.4386, 0.4467], ["O", 0.2841, 0.7677, 0.7568], ["O", 0.7773, 0.5886, 0.784], ["O", 0.9158, 0.3356, 0.1844], ["Si", 0.5545, 0.7182, 0.9838], ["O", 0.0588, 0.1828, 0.158], ["Be", 0.507, 0.5187, 0.3605], ["Si", 0.9217, 0.9947, 0.9593], ["Si", 0.5936, 0.3037, 0.8649], ["Si", 0.6387, 0.0723, 0.8093], ["O", 0.7617, 0.7243, 0.43], ["O", 0.0966, 0.2506, 0.5671], ["O", 0.4736, 0.7651, 0.8835], ["Be", 0.4334, 0.4669, 0.1721], ["Si", 0.2808, 0.8978, 0.2287], ["O", 0.3842, 0.0143, 0.4588], ["Be", 0.3214, 0.3006, 0.3346], ["O", 0.1684, 0.3821, 0.1247], ["O", 0.1581, 0.5169, 0.9472], ["Be", 0.2952, 0.3496, 0.1261], ["O", 0.6649, 0.4111, 0.9169], ["O", 0.2768, 0.5688, 0.471], ["O", 0.9197, 0.1332, 0.9955], ["Be", 0.694, 0.5368, 0.8633], ["Si", 0.0367, 0.2037, 0.0248], ["O", 0.5559, 0.668, 0.4887], ["Be", 0.3872, 0.1977, 0.9684], ["O", 0.9947, 0.6201, 0.8169], ["O", 0.4738, 0.7055, 0.0919], ["Si", 0.1001, 0.1165, 0.5987], ["O", 0.4966, 0.2502, 0.9419], ["O", 0.6167, 0.5986, 0.956], ["Si", 0.9242, 0.954, 0.5187], ["O", 0.5918, 0.0174, 0.9276], ["Si", 0.662, 0.9442, 0.0183], ["O", 0.3555, 0.4542, 0.0484], ["O", 0.6506, 0.8103, 0.0033], ["O", 0.7055, 0.1797, 0.106], ["Si", 0.5494, 0.7405, 0.6047], ["O", 0.3496, 0.5879, 0.8627], ["O", 0.1953, 0.94, 0.9042], ["Si", 0.2991, 0.4831, 0.9296], ["Be", 0.6606, 0.4965, 0.2149], ["O", 0.5818, 0.746, 0.2845], ["O", 0.3591, 0.2292, 0.683], ["O", 0.9117, 0.1863, 0.3461], ["Si", 0.1907, 0.072, 0.8548], ["O", 0.0233, 0.3296, 0.9741], ["O", 0.1334, 0.1412, 0.9539], ["O", 0.2116, 0.943, 0.3373], ["O", 0.3091, 0.3747, 0.8453], ["O", 0.7226, 0.9879, 0.7517], ["Si", 0.3454, 0.4596, 0.503]]}, "structure_after_r2scan": {"lattice_angstrom": [[11.775, 0.08, -0.002], [0.08, 11.842, 0.188], [-0.002, 0.188, 11.8]], "sites_fractional": [["O", 0.3661, 0.7956, 0.2639], ["O", 0.0097, 0.9209, 0.0382], ["O", 0.436, 0.5775, 0.2666], ["O", 0.6832, 0.2, 0.8319], ["Be", 0.7797, 0.7636, 0.5512], ["O", 0.3287, 0.1125, 0.8634], ["Si", 0.3901, 0.3554, 0.7333], ["O", 0.0731, 0.4663, 0.48], ["Be", 0.1953, 0.7807, 0.651], ["O", 0.4797, 0.856, 0.5872], ["O", 0.6444, 0.5426, 0.3406], ["O", 0.6212, 0.98, 0.1468], ["Si", 0.3994, 0.6963, 0.7951], ["O", 0.093, 0.8395, 0.7277], ["Be", 0.1644, 0.919, 0.4651], ["O", 0.5273, 0.0953, 0.7324], ["Be", 0.6416, 0.4756, 0.0399], ["Be", 0.0877, 0.6315, 0.9015], ["Be", 0.9749, 0.8734, 0.7733], ["Be", 0.2733, 0.0623, 0.401], ["Si", 0.3678, 0.9319, 0.5626], ["O", 0.8664, 0.0532, 0.1837], ["Si", 0.893, 0.4779, 0.1745], ["Si", 0.9948, 0.2532, 0.2569], ["O", 0.3453, 0.006, 0.1731], ["Be", 0.7608, 0.8727, 0.7073], ["Si", 0.8338, 0.0814, 0.3094], ["O", 0.6974, 0.1055, 0.3156], ["Be", 0.9957, 0.5421, 0.3914], ["O", 0.763, 0.5013, 0.135], ["O", 0.3636, 0.3674, 0.2403], ["Si", 0.3697, 0.1377, 0.1961], ["O", 0.8629, 0.7978, 0.7834], ["O", 0.5028, 0.1561, 0.2149], ["O", 0.2998, 0.1693, 0.3129], ["O", 0.1444, 0.1012, 0.7292], ["Si", 0.0183, 0.7214, 0.5395], ["Be", 0.1805, 0.821, 0.8241], ["O", 0.3404, 0.0021, 0.6785], ["O", 0.4769, 0.6599, 0.6896], ["O", 0.132, 0.7493, 0.9405], ["O", 0.2524, 0.8547, 0.5495], ["Si", 0.883, 0.6627, 0.7582], ["Si", 0.6298, 0.1097, 0.1936], ["O", 0.0379, 0.6588, 0.4223], ["O", 0.8286, 0.886, 0.586], ["O", 0.2016, 0.8521, 0.1275], ["O", 0.0907, 0.3011, 0.3398], ["O", 0.9627, 0.9841, 0.8335], ["O", 0.0302, 0.8602, 0.5029], ["O", 0.3248, 0.2141, 0.0853], ["Be", 0.1541, 0.5881, 0.4958], ["Si", 0.0824, 0.4352, 0.0349], ["O", 0.9197, 0.5237, 0.2956], ["O", 0.1672, 0.0561, 0.4982], ["O", 0.5659, 0.4545, 0.1457], ["O", 0.9721, 0.0585, 0.5906], ["O", 0.1332, 0.6732, 0.6008], ["O", 0.7924, 0.9719, 0.9963], ["Si", 0.3948, 0.1097, 0.7341], ["O", 0.9831, 0.5218, 0.0747], ["Si", 0.1312, 0.8642, 0.0137], ["Si", 0.6502, 0.6759, 0.3823], ["Si", 0.4633, 0.7072, 0.2259], ["O", 0.9041, 0.6818, 0.6113], ["Si", 0.1232, 0.3401, 0.4645], ["O", 0.3446, 0.4464, 0.6402], ["O", 0.6783, 0.7673, 0.6438], ["Be", 0.8151, 0.1235, 0.0872], ["O", 0.5245, 0.3628, 0.7614], ["O", 0.2654, 0.3463, 0.4548], ["O", 0.8757, 0.9828, 0.3965], ["O", 0.4661, 0.4369, 0.4507], ["O", 0.2851, 0.7662, 0.7594], ["O", 0.7776, 0.5833, 0.785], ["O", 0.9169, 0.3417, 0.1829], ["Si", 0.5583, 0.7168, 0.9845], ["O", 0.0576, 0.1831, 0.1567], ["Be", 0.5104, 0.5181, 0.3641], ["Si", 0.9203, 0.9951, 0.9586], ["Si", 0.5963, 0.3015, 0.8696], ["Si", 0.6389, 0.0709, 0.8103], ["O", 0.7642, 0.7246, 0.4296], ["O", 0.091, 0.2517, 0.5664], ["O", 0.4815, 0.7641, 0.8782], ["Be", 0.4355, 0.4638, 0.1749], ["Si", 0.2803, 0.8983, 0.23], ["O", 0.3826, 0.0162, 0.4574], ["Be", 0.318, 0.2986, 0.3371], ["O", 0.1658, 0.3851, 0.1273], ["O", 0.1616, 0.5162, 0.9435], ["Be", 0.2938, 0.3526, 0.1286], ["O", 0.667, 0.4075, 0.9222], ["O", 0.2752, 0.5682, 0.4638], ["O", 0.9189, 0.1338, 0.991], ["Be", 0.6945, 0.5334, 0.8672], ["Si", 0.0363, 0.202, 0.022], ["O", 0.5563, 0.6711, 0.4857], ["Be", 0.3841, 0.2011, 0.9677], ["O", 0.9967, 0.6173, 0.818], ["O", 0.4705, 0.706, 0.0891], ["Si", 0.0965, 0.1167, 0.598], ["O", 0.4976, 0.2469, 0.945], ["O", 0.6223, 0.5972, 0.9609], ["Si", 0.9228, 0.9555, 0.5197], ["O", 0.5876, 0.0139, 0.9281], ["Si", 0.66, 0.9431, 0.0225], ["O", 0.3574, 0.4534, 0.051], ["O", 0.6523, 0.8088, 0.0108], ["O", 0.7013, 0.1808, 0.1], ["Si", 0.5503, 0.7395, 0.6028], ["O", 0.359, 0.585, 0.8644], ["O", 0.196, 0.937, 0.9037], ["Si", 0.3028, 0.4815, 0.93], ["Be", 0.662, 0.4951, 0.2198], ["O", 0.5859, 0.7439, 0.2774], ["O", 0.3593, 0.2329, 0.6829], ["O", 0.9107, 0.1888, 0.3443], ["Si", 0.1923, 0.0707, 0.8545], ["O", 0.0266, 0.3296, 0.9699], ["O", 0.1335, 0.1369, 0.9538], ["O", 0.2094, 0.9427, 0.3375], ["O", 0.3119, 0.3724, 0.8489], ["O", 0.7216, 0.9844, 0.7538], ["Si", 0.3444, 0.459, 0.5026]]}, "run_times": ["r²SCAN and HSE06 on the channel's crystal in our DFT code (8 atoms): 8 s on 16 vCPUs (Intel Xeon).", "melt, quench and vibrations of the glass with PET-MAD, 6 runs (125 atoms): 1,884 to 1,982 s each on 4 vCPUs (AMD EPYC).", "r²SCAN relaxation of the glass in our DFT code, 6 runs (125 atoms): 118 to 364 s each on 16 vCPUs (AMD EPYC).", "levels of the glass in our DFT code, once with HSE06 and twice with dielectric-dependent PBE0, 6 runs (125 atoms): 246 to 397 s each on 16 vCPUs (AMD EPYC, Intel Xeon).", "melt and quench of the insulator on the channel with PET-MAD, 10 runs (297 atoms): 698 to 1,826 s each on 16 vCPUs (AMD EPYC, Intel Xeon).", "r²SCAN relaxation of the stack in our DFT code, 10 runs (393 atoms): 160 to 346 s each on 16 vCPUs (AMD EPYC, Intel Xeon)."]}